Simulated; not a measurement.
{"formula": "MnO2", "space_group": "P4_2/mnm", "property": "altermagnetism and spin splitting", "method": {"name": "r²SCAN+U (U = 1.7 eV on Mn)", "program": "dft", "known_error": "Its classing of a given order agreed with a second analysis for all 137 antiferromagnets in our tests, and r²SCAN overstated the largest splitting by 40% in the one metal that we set against photoemission (Yang et al., arXiv:2405.12575)."}, "notes": ["These values belong to the calculated collinear order, which may well not be the real one, and another order would have others.", "A mean splitting is over a k-mesh with points where symmetry allows no splitting, which in our tests made it typically 5% too low, and can hide most of a small one.", "The search can miss an order that alternates from cell to cell, which would be no altermagnet. In our tests on 166 altermagnets that such a search had put below all other sorts of order, a missed one cut that lead by over 25% in a quarter of them, and lay below the altermagnet in two.", "The remaining notes are on the crystal's structure and ground state.", "In our tests on oxides, the gap in r²SCAN with a U missed measured ones by 0.5 eV on average, and was about as often too wide as too narrow.", "r²SCAN+U can choose the wrong magnetic order, or give one to a crystal that really has none."], "values": {"is_altermagnet": true, "largest_spin_moment_within_a_sphere_μB": 2.52, "wave_type": "d", "mean_splitting_in_the_top_1_eV_of_filled_states_eV": 0.087, "mean_splitting_in_the_bottom_1_eV_of_empty_states_eV": 0.31, "largest_splitting_in_those_filled_states_eV": 0.615, "is_clearly_below_other_sorts_of_order": false, "best_other_order_less_best_altermagnet_meV_per_magnetic_atom": 0.1}, "measured": ["Measured: ordered moment 2.34 μB (for Mn)."], "structure": {"cell": {"a": 4.387, "c": 2.879}, "sites": [["Mn", "2a", 0, 0, 0], ["O", "4f", 0.3052, 0.3052, 0]], "relaxed_in": "r²SCAN+U (U = 1.7 eV on Mn)", "starting_structure": "a measured one from the Crystallography Open Database"}, "ground_state": {"method": "r²SCAN+U", "program": "dft", "energy_above_hull_meV_per_atom": 0, "magnetic_order": "antiferromagnetic"}, "notes_on_the_results": {"notes": ["In the calculated order, spins are parallel out to 2.88 Å, and opposed in all of the Mn–Mn pairs at 3.42 Å and in none at 4.39 Å. The real crystal's pattern can be another.", "It is an altermagnet, of d-wave type. No translation or inversion takes one spin's atoms to the other's, but a fourfold screw rotation does. So the two spins' bands are split, with a sign that changes across two surfaces through Γ. Of the orders that were searched, the best that isn't an altermagnet lies within 1 meV per Mn of it, which is too close to rank.", "The splittings leave out spin–orbit coupling, and are between each band and the same band of the other spin at its k-point. The largest splitting found in the top 1 eV of the filled states is 0.62 eV, between −1.59 and −0.98 eV from the valence top, at a point near k = (0.17, 0.17, 0.21). Bands are paired in order of energy, which understates a splitting where they cross. Here k is in the reciprocal axes of the conventional cell."]}}